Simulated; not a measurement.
{"material": "AgZn on CdZnTe₂(110)", "family": "metallic compounds on III–V and II–VI semiconductors", "design": {"semiconductor": "CdZnTe2", "face": "(110)", "contact": "AgZn"}, "name": "AgZn on CdZnTe₂(110)", "semiconductor": "CdZnTe2", "semiconductor_face": "(110)", "contact": "AgZn", "contact_structure": "relaxed from COD 9008800", "contact_space_group": "Pm-3m", "spin": "none, so any magnetic order is left out", "terminating_element": null, "segregated_element": null, "method": "Periodic cells of alternating semiconductor and contact, each with two interfaces and its own orientation of the contact, which takes the strain. The learned potential PET-MAD chose each cell's endings and arrangement. Our DFT code then relaxed all but the semiconductor's middle in r²SCAN (PAW, 480 eV). A barrier joins r²SCAN's Fermi level to the bulk's HSE06 band edges through the electrostatic potential in that middle, with spin–orbit coupling in the valence edge. It and the interface energy are means of the cell's two interfaces. The interface energy is against the bulk semiconductor and the strained contact, whose strain energy is the learned potential's, at the chemical potentials given, which are in the middle of any range that is left free, and against the pure element for any added atoms. That with no reservoir has each cell at the potentials that favour it least, of those that the two crystals allow with the difference between the two mixed elements held as given. A relaxation has settled once its forces are under 0.12 eV/Å and the next step promises under 0.03 eV, or once they are under 0.35 eV/Å and two steps have gained under 0.03 eV.", "check_against_measurements": {"summary": "This method failed its comparison with measurements on such contacts. Against 47 published barriers of cleanly laid contacts on III–V crystals, nearly all pure metals and two on an antimony-covered face, it was 0.30 eV off (root mean square), and 0.19 eV too low on average. The difference between two contacts on one crystal was 0.22 eV off, which is worse than the 0.17 eV of predicting none, though the difference between two semiconductors under one metal did beat that. These compounds, the ordered alloys and interface energies are unchecked. So these values are this method's, and aren't known to be a real contact's.", "properties": {}}, "notes": ["every interface is clean and at 0 K; the search lets the outer 3 to 4 Å of each crystal mix, which for a reactive metal can take up most or all of the contact, as that may be only 11 Å thick", "the search is short and can miss the lowest arrangement, and the barriers have no image lowering or band bending", "the k-mesh is shifted to leave out the zone's centre, so states at a band's very edge aren't sampled; a negative barrier means that the Fermi level lies in the band, and its size is rough", "VASP supplied the band edges' small steps from the k-mesh to the true extrema, and the spin–orbit shift", "the two mixed elements' chemical potentials differ as the energies of formation of CdTe and ZnTe do, or as nearly as the contact allows", "CdZnTe₂ is an ordered crystal, which stands for the alloy with equal parts", "a parent compound's calculated gap is 0.2 to 0.4 eV too narrow, so this crystal's is probably narrower than the real alloy's", "the comparison with measurements above has no II–VI crystal; in a separate one, electron barriers on ZnS, ZnTe and CdTe were nearly 0.4 eV too low"], "electron_barrier_eV": 0.64, "hole_barrier_eV": 0.84, "hse06_band_gap_eV": 1.48, "interface_energy_J_per_m2": 0.67, "interface_energy_with_no_reservoir_J_per_m2": 0.67, "values_are": "means over the cells", "cells_without_a_result": 0, "barrier_standard_error_eV": 0.08, "barrier_standard_error_is": "from the 0.14 eV by which such a contact's cells usually scatter", "chemical_potentials_against_the_elements_eV": {"Cd": -0.03, "Zn": -0.03, "Te": -1.08, "Ag": -0.03}, "cells": [{"contact_face": "(100)", "contact_strains_percent": [1.5, -5.2], "area_angstrom2": 57.0, "formula": "Ag24Cd17Te26Zn32", "electron_barrier_eV": 0.71, "hole_barrier_eV": 0.76, "interface_energy_J_per_m2": 0.63, "rough_electron_barriers_at_the_semiconductors_upper_and_lower_faces_from_the_field_in_its_middle_eV": [0.64, 0.78], "k_mesh": [4, 4, 1], "largest_force_eV_per_angstrom": 0.028, "relaxation_settled": true, "thickest_mixed_layer_angstrom": 0.0, "contact_atoms": 44, "contact_atoms_over_3.6_angstrom_from_the_semiconductors": 28, "structure_from_the_learned_potential": {"lattice_angstrom": [[0.0, 6.376, 0.0], [-8.936, 0.0, 0.0], [2.985, 2.621, 42.666]], "species": ["Ag", "Ag", "Ag", "Ag", "Ag", "Ag", "Zn", "Zn", "Zn", "Zn", "Zn", "Zn", "Ag", "Ag", "Ag", "Ag", "Ag", "Ag", "Cd", "Cd", "Cd", "Cd", "Te", "Te", "Te", "Te", "Zn", "Zn", "Cd", "Cd", "Te", "Te", "Zn", "Te", "Zn", "Te", "Te", "Cd", "Te", "Cd", "Zn", "Te", "Zn", "Te", "Te", "Cd", "Te", "Cd", "Zn", "Te", "Zn", "Te", "Te", "Cd", "Te", "Cd", "Zn", "Te", "Zn", "Te", "Te", "Cd", "Te", "Cd", "Zn", "Zn", "Te", "Te", "Te", "Te", "Cd", "Cd", "Cd", "Zn", "Zn", "Ag", "Ag", "Ag", "Ag", "Ag", "Ag", "Zn", "Zn", "Zn", "Zn", "Zn", "Zn", "Ag", "Ag", "Ag", "Ag", "Ag", "Ag", "Zn", "Zn", "Zn", "Zn", "Zn", "Zn"], "cartesian_positions_angstrom": [[-8.193, 5.367, -20.917], [-5.216, 5.366, -20.938], [-2.24, 5.356, -20.805], [-8.158, 1.9, -20.514], [-5.245, 1.9, -20.509], [-2.24, 1.898, -20.41], [-6.704, 3.84, -19.196], [-3.808, 3.788, -19.186], [-0.668, 3.782, -19.186], [-3.822, 0.223, -18.887], [-0.654, 0.228, -18.887], [-6.705, 0.149, -18.874], [-5.293, 2.114, -17.576], [-8.121, 2.114, -17.571], [-2.234, 5.028, -17.396], [-2.239, 2.18, -17.522], [-5.252, 4.979, -17.154], [-8.153, 4.98, -17.154], [-3.793, 0.668, -15.764], [-0.692, 0.661, -15.764], [-6.7, 2.674, -15.159], [-2.231, 3.093, -14.742], [-8.851, 4.726, -14.277], [-4.55, 4.725, -14.277], [-6.703, 1.509, -12.448], [-2.236, 1.443, -12.301], [-8.896, 6.389, -12.16], [-4.508, 6.386, -12.159], [-6.701, 3.171, -10.142], [-2.233, 3.189, -10.068], [-8.928, 4.9, -9.99], [-4.476, 4.899, -9.989], [-4.48, 0.017, -7.781], [-6.705, 1.488, -7.858], [-8.928, 0.017, -7.782], [-2.237, 1.466, -7.829], [-4.468, 4.912, -5.585], [-6.702, 3.188, -5.585], [-8.936, 4.912, -5.585], [-2.234, 3.188, -5.585], [-4.468, 0.0, -3.351], [-6.702, 1.464, -3.351], [-8.936, 0.0, -3.351], [-2.234, 1.464, -3.351], [-4.468, 4.912, -1.117], [-6.702, 3.188, -1.117], [-8.936, 4.912, -1.117], [-2.234, 3.188, -1.117], [-4.468, 0.0, 1.117], [-6.702, 1.464, 1.117], [-8.936, 0.0, 1.117], [-2.234, 1.464, 1.117], [-4.468, 4.912, 3.351], [-6.702, 3.188, 3.351], [-8.936, 4.912, 3.351], [-2.234, 3.188, 3.351], [-4.468, 0.0, 5.585], [-6.702, 1.464, 5.585], [-8.936, 0.0, 5.585], [-2.234, 1.464, 5.585], [-4.474, 4.88, 7.773], [-6.694, 3.137, 7.862], [-8.92, 4.879, 7.773], [-2.226, 3.174, 7.84], [-4.48, -0.017, 9.95], [-8.913, -0.019, 9.95], [-2.23, 1.427, 10.082], [-6.698, 1.474, 10.168], [-4.45, 4.754, 12.103], [-0.01, 4.75, 12.102], [-2.224, 2.733, 12.638], [-6.689, 2.847, 12.818], [-6.687, -0.059, 13.677], [-3.603, -0.008, 14.055], [-0.858, -0.006, 14.044], [-5.207, 1.873, 15.144], [-8.183, 1.872, 15.118], [-2.231, 1.858, 15.225], [-5.237, 4.698, 15.616], [-8.146, 4.698, 15.595], [-2.221, 4.673, 15.651], [-3.778, 0.217, 16.876], [-0.665, 0.229, 16.859], [-6.703, 0.232, 16.913], [-6.711, 2.974, 17.198], [-3.75, 3.0, 17.188], [-0.69, 2.989, 17.174], [-8.19, 1.412, 18.918], [-5.218, 1.417, 18.876], [-2.211, 1.409, 18.803], [-8.189, 4.881, 18.52], [-5.226, 4.872, 18.544], [-2.209, 4.883, 18.53], [-0.72, 3.312, 20.203], [-6.733, 3.316, 20.217], [-3.701, 3.3, 20.148], [-0.719, -0.297, 20.516], [-6.726, -0.297, 20.523], [-3.711, -0.276, 20.464]]}, "structure_relaxed_in_r2scan": {"lattice_angstrom": [[0.0, 6.376, 0.0], [-8.936, 0.0, 0.0], [3.009, 2.624, 42.638]], "species": ["Ag", "Ag", "Ag", "Ag", "Ag", "Ag", "Zn", "Zn", "Zn", "Zn", "Zn", "Zn", "Ag", "Ag", "Ag", "Ag", "Ag", "Ag", "Cd", "Cd", "Cd", "Cd", "Te", "Te", "Te", "Te", "Zn", "Zn", "Cd", "Cd", "Te", "Te", "Zn", "Te", "Zn", "Te", "Te", "Cd", "Te", "Cd", "Zn", "Te", "Zn", "Te", "Te", "Cd", "Te", "Cd", "Zn", "Te", "Zn", "Te", "Te", "Cd", "Te", "Cd", "Zn", "Te", "Zn", "Te", "Te", "Cd", "Te", "Cd", "Zn", "Zn", "Te", "Te", "Te", "Te", "Cd", "Cd", "Cd", "Zn", "Zn", "Ag", "Ag", "Ag", "Ag", "Ag", "Ag", "Zn", "Zn", "Zn", "Zn", "Zn", "Zn", "Ag", "Ag", "Ag", "Ag", "Ag", "Ag", "Zn", "Zn", "Zn", "Zn", "Zn", "Zn"], "cartesian_positions_angstrom": [[-8.212, 5.371, -20.894], [-5.215, 5.364, -20.958], [-2.251, 5.37, -20.807], [-8.197, 1.889, -20.534], [-5.247, 1.897, -20.538], [-2.245, 1.887, -20.425], [-6.694, 3.808, -19.25], [-3.815, 3.756, -19.214], [-0.698, 3.758, -19.214], [-3.832, 0.234, -18.909], [-0.687, 0.232, -18.904], [-6.688, 0.168, -18.948], [-5.304, 2.117, -17.586], [-8.121, 2.125, -17.592], [-2.25, 5.014, -17.454], [-2.234, 2.173, -17.497], [-5.267, 4.982, -17.242], [-8.159, 4.986, -17.272], [-3.849, 0.648, -15.785], [-0.623, 0.631, -15.791], [-6.7, 2.747, -15.168], [-2.214, 3.056, -14.736], [-8.856, 4.723, -14.242], [-4.513, 4.724, -14.25], [-6.693, 1.51, -12.437], [-2.225, 1.445, -12.279], [-8.884, 6.39, -12.149], [-4.502, 6.392, -12.152], [-6.699, 3.176, -10.15], [-2.231, 3.203, -10.075], [-8.92, 4.904, -9.97], [-4.476, 4.904, -9.973], [-4.477, 0.025, -7.784], [-6.701, 1.493, -7.851], [-8.926, 0.026, -7.783], [-2.234, 1.475, -7.822], [-4.468, 4.912, -5.585], [-6.702, 3.188, -5.585], [-8.936, 4.912, -5.585], [-2.234, 3.188, -5.585], [-4.468, 0.0, -3.351], [-6.702, 1.464, -3.351], [-8.936, 0.0, -3.351], [-2.234, 1.464, -3.351], [-4.468, 4.912, -1.117], [-6.702, 3.188, -1.117], [-8.936, 4.912, -1.117], [-2.234, 3.188, -1.117], [-4.468, 0.0, 1.117], [-6.702, 1.464, 1.117], [-8.936, 0.0, 1.117], [-2.234, 1.464, 1.117], [-4.468, 4.912, 3.351], [-6.702, 3.188, 3.351], [-8.936, 4.912, 3.351], [-2.234, 3.188, 3.351], [-4.468, 0.0, 5.585], [-6.702, 1.464, 5.585], [-8.936, 0.0, 5.585], [-2.234, 1.464, 5.585], [-4.475, 4.88, 7.771], [-6.7, 3.149, 7.852], [-8.924, 4.882, 7.773], [-2.231, 3.177, 7.843], [-4.492, -0.019, 9.959], [-8.912, -0.022, 9.966], [-2.234, 1.421, 10.062], [-6.702, 1.48, 10.134], [-4.439, 4.746, 12.113], [-0.037, 4.743, 12.121], [-2.241, 2.645, 12.647], [-6.692, 2.827, 12.79], [-6.688, -0.082, 13.69], [-3.646, -0.004, 14.084], [-0.818, 0.002, 14.078], [-5.218, 1.899, 15.153], [-8.166, 1.904, 15.121], [-2.23, 1.845, 15.244], [-5.239, 4.706, 15.672], [-8.148, 4.704, 15.653], [-2.225, 4.684, 15.673], [-3.792, 0.221, 16.901], [-0.638, 0.24, 16.885], [-6.716, 0.243, 16.977], [-6.713, 2.961, 17.225], [-3.745, 3.003, 17.184], [-0.69, 2.991, 17.169], [-8.203, 1.418, 18.916], [-5.196, 1.426, 18.874], [-2.216, 1.401, 18.756], [-8.192, 4.875, 18.545], [-5.212, 4.871, 18.56], [-2.208, 4.898, 18.538], [-0.726, 3.301, 20.166], [-6.724, 3.305, 20.164], [-3.684, 3.283, 20.125], [-0.696, -0.281, 20.508], [-6.717, -0.266, 20.5], [-3.715, -0.256, 20.467]]}}, {"contact_face": "(110)", "contact_strains_percent": [1.5, 0.6], "area_angstrom2": 57.0, "formula": "Ag24Cd14Te26Zn36", "electron_barrier_eV": 0.55, "hole_barrier_eV": 0.92, "interface_energy_J_per_m2": 0.65, "k_mesh": [4, 4, 1], "largest_force_eV_per_angstrom": 0.04, "relaxation_settled": true, "thickest_mixed_layer_angstrom": 0.0, "contact_atoms": 48, "contact_atoms_over_3.6_angstrom_from_the_semiconductors": 32, "structure_from_the_learned_potential": {"lattice_angstrom": [[4.468, 6.376, 0.0], [-4.468, 6.376, 0.0], [2.187, -0.007, 42.671]], "species": ["Zn", "Zn", "Zn", "Zn", "Ag", "Ag", "Ag", "Ag", "Ag", "Ag", "Ag", "Ag", "Zn", "Zn", "Zn", "Zn", "Cd", "Cd", "Te", "Te", "Te", "Te", "Zn", "Zn", "Cd", "Cd", "Te", "Te", "Zn", "Te", "Zn", "Te", "Te", "Cd", "Te", "Cd", "Zn", "Te", "Zn", "Te", "Te", "Cd", "Te", "Cd", "Zn", "Te", "Zn", "Te", "Te", "Cd", "Te", "Cd", "Zn", "Te", "Zn", "Te", "Te", "Cd", "Te", "Cd", "Zn", "Zn", "Te", "Te", "Te", "Te", "Cd", "Cd", "Zn", "Zn", "Zn", "Zn", "Ag", "Ag", "Ag", "Ag", "Ag", "Ag", "Ag", "Ag", "Zn", "Zn", "Zn", "Zn", "Zn", "Zn", "Zn", "Zn", "Ag", "Ag", "Ag", "Ag", "Zn", "Zn", "Zn", "Zn", "Ag", "Ag", "Ag", "Ag"], "cartesian_positions_angstrom": [[-1.819, 2.837, -19.238], [-1.822, 9.221, -19.232], [2.642, 6.048, -19.182], [-1.826, 6.042, -19.173], [0.394, 7.591, -19.16], [0.399, 1.213, -19.16], [0.42, 4.443, -19.025], [0.42, 10.814, -19.026], [2.687, 4.465, -17.059], [-1.778, 4.445, -17.06], [-1.808, 7.656, -16.987], [2.661, 7.652, -16.987], [0.437, 2.7, -16.925], [0.435, 9.075, -16.923], [-4.023, 6.164, -16.796], [0.438, 6.169, -16.79], [-2.239, 9.288, -14.695], [2.226, 9.287, -14.692], [0.001, 4.868, -14.414], [0.004, 11.248, -14.416], [2.233, 7.837, -12.292], [-2.236, 7.835, -12.295], [-0.005, 12.757, -12.208], [-0.005, 6.382, -12.209], [2.237, 9.571, -10.05], [-2.232, 9.569, -10.05], [0.001, 11.283, -10.016], [0.002, 4.907, -10.018], [-4.47, 6.384, -7.795], [-2.236, 7.84, -7.827], [-0.001, 6.384, -7.795], [2.231, 7.841, -7.828], [0.0, 11.288, -5.585], [2.234, 3.188, -5.585], [0.0, 4.912, -5.585], [2.234, 9.564, -5.585], [-4.468, 6.376, -3.351], [-2.234, 7.841, -3.351], [0.0, 6.376, -3.351], [2.234, 7.841, -3.351], [0.0, 11.288, -1.117], [2.234, 3.188, -1.117], [0.0, 4.912, -1.117], [2.234, 9.564, -1.117], [-4.468, 6.376, 1.117], [-2.234, 7.841, 1.117], [0.0, 6.376, 1.117], [2.234, 7.841, 1.117], [0.0, 11.288, 3.351], [2.234, 3.188, 3.351], [0.0, 4.912, 3.351], [2.234, 9.564, 3.351], [-4.468, 6.376, 5.585], [-2.234, 7.841, 5.585], [0.0, 6.376, 5.585], [2.234, 7.841, 5.585], [0.003, 11.271, 7.794], [2.239, 3.18, 7.817], [0.003, 4.893, 7.796], [2.238, 9.556, 7.818], [0.002, -0.006, 9.986], [0.0, 6.372, 9.985], [2.24, 7.823, 10.064], [-2.231, 7.825, 10.064], [0.007, 11.237, 12.191], [0.008, 4.86, 12.189], [2.23, 9.275, 12.462], [-2.238, 9.275, 12.462], [0.453, 6.158, 14.563], [-4.011, 6.156, 14.565], [0.446, 2.687, 14.692], [0.448, 9.062, 14.692], [2.673, 7.639, 14.749], [-1.795, 7.643, 14.751], [2.701, 4.451, 14.82], [-1.767, 4.448, 14.821], [0.43, 4.434, 16.792], [0.431, 10.806, 16.794], [0.408, 1.207, 16.932], [0.407, 7.584, 16.933], [-1.816, 6.035, 16.943], [2.653, 6.035, 16.945], [-1.809, 9.214, 16.995], [-1.806, 2.835, 16.994], [0.388, 5.979, 19.077], [0.386, 9.236, 19.068], [-4.08, 5.978, 19.075], [0.386, 2.863, 19.064], [-1.842, 7.605, 19.168], [2.617, 4.432, 19.143], [2.625, 7.605, 19.169], [-1.851, 4.431, 19.14], [-1.845, 5.98, 21.36], [-1.847, 9.236, 21.374], [2.624, 5.982, 21.36], [-1.847, 2.86, 21.372], [0.391, 1.229, 21.262], [0.385, 4.435, 21.297], [0.39, 7.603, 21.27], [0.385, 10.81, 21.296]]}, "structure_relaxed_in_r2scan": {"lattice_angstrom": [[4.468, 6.376, 0.0], [-4.468, 6.376, 0.0], [2.193, -0.002, 42.755]], "species": ["Zn", "Zn", "Zn", "Zn", "Ag", "Ag", "Ag", "Ag", "Ag", "Ag", "Ag", "Ag", "Zn", "Zn", "Zn", "Zn", "Cd", "Cd", "Te", "Te", "Te", "Te", "Zn", "Zn", "Cd", "Cd", "Te", "Te", "Zn", "Te", "Zn", "Te", "Te", "Cd", "Te", "Cd", "Zn", "Te", "Zn", "Te", "Te", "Cd", "Te", "Cd", "Zn", "Te", "Zn", "Te", "Te", "Cd", "Te", "Cd", "Zn", "Te", "Zn", "Te", "Te", "Cd", "Te", "Cd", "Zn", "Zn", "Te", "Te", "Te", "Te", "Cd", "Cd", "Zn", "Zn", "Zn", "Zn", "Ag", "Ag", "Ag", "Ag", "Ag", "Ag", "Ag", "Ag", "Zn", "Zn", "Zn", "Zn", "Zn", "Zn", "Zn", "Zn", "Ag", "Ag", "Ag", "Ag", "Zn", "Zn", "Zn", "Zn", "Ag", "Ag", "Ag", "Ag"], "cartesian_positions_angstrom": [[-1.816, 2.827, -19.289], [-1.817, 9.207, -19.286], [2.64, 6.036, -19.176], [-1.828, 6.033, -19.17], [0.392, 7.571, -19.175], [0.395, 1.194, -19.176], [0.419, 4.407, -19.052], [0.42, 10.781, -19.052], [2.676, 4.427, -17.102], [-1.791, 4.417, -17.102], [-1.814, 7.66, -17.008], [2.654, 7.656, -17.008], [0.421, 2.677, -16.898], [0.421, 9.053, -16.897], [-4.032, 6.173, -16.752], [0.431, 6.175, -16.748], [-2.23, 9.303, -14.706], [2.237, 9.301, -14.704], [0.012, 4.893, -14.39], [0.014, 11.27, -14.391], [2.24, 7.854, -12.288], [-2.228, 7.854, -12.29], [0.001, 12.776, -12.201], [0.0, 6.4, -12.201], [2.236, 9.578, -10.062], [-2.232, 9.577, -10.063], [0.001, 11.296, -10.004], [0.002, 4.919, -10.006], [-4.468, 6.39, -7.794], [-2.234, 7.853, -7.821], [-0.0, 6.39, -7.794], [2.233, 7.853, -7.821], [0.0, 11.288, -5.585], [2.234, 3.188, -5.585], [0.0, 4.912, -5.585], [2.234, 9.564, -5.585], [-4.468, 6.376, -3.351], [-2.234, 7.841, -3.351], [0.0, 6.376, -3.351], [2.234, 7.841, -3.351], [0.0, 11.288, -1.117], [2.234, 3.188, -1.117], [0.0, 4.912, -1.117], [2.234, 9.564, -1.117], [-4.468, 6.376, 1.117], [-2.234, 7.841, 1.117], [0.0, 6.376, 1.117], [2.234, 7.841, 1.117], [0.0, 11.288, 3.351], [2.234, 3.188, 3.351], [0.0, 4.912, 3.351], [2.234, 9.564, 3.351], [-4.468, 6.376, 5.585], [-2.234, 7.841, 5.585], [0.0, 6.376, 5.585], [2.234, 7.841, 5.585], [0.004, 11.276, 7.779], [2.238, 3.182, 7.825], [0.004, 4.901, 7.78], [2.238, 9.558, 7.825], [0.003, 0.01, 9.971], [0.002, 6.387, 9.971], [2.242, 7.838, 10.054], [-2.227, 7.838, 10.054], [0.013, 11.257, 12.156], [0.012, 4.881, 12.156], [2.236, 9.288, 12.466], [-2.233, 9.289, 12.466], [0.441, 6.168, 14.51], [-4.025, 6.167, 14.511], [0.428, 2.668, 14.658], [0.43, 9.043, 14.658], [2.663, 7.646, 14.764], [-1.806, 7.649, 14.764], [2.686, 4.419, 14.854], [-1.782, 4.418, 14.854], [0.429, 4.402, 16.804], [0.429, 10.776, 16.804], [0.401, 1.188, 16.93], [0.4, 7.566, 16.931], [-1.819, 6.027, 16.925], [2.649, 6.028, 16.926], [-1.808, 9.203, 17.036], [-1.807, 2.825, 17.035], [0.382, 5.968, 19.089], [0.379, 9.226, 19.119], [-4.086, 5.967, 19.087], [0.38, 2.852, 19.116], [-1.842, 7.589, 19.185], [2.614, 4.444, 19.148], [2.626, 7.589, 19.186], [-1.854, 4.444, 19.147], [-1.849, 5.971, 21.413], [-1.851, 9.227, 21.383], [2.62, 5.972, 21.413], [-1.851, 2.85, 21.382], [0.395, 1.215, 21.309], [0.385, 4.446, 21.354], [0.394, 7.59, 21.314], [0.386, 10.821, 21.353]]}}, {"contact_face": "(110)", "contact_strains_percent": [1.5, 0.6], "area_angstrom2": 85.5, "formula": "Ag36Cd21Te39Zn54", "electron_barrier_eV": 0.64, "hole_barrier_eV": 0.84, "interface_energy_J_per_m2": 0.73, "k_mesh": [4, 2, 1], "largest_force_eV_per_angstrom": 0.041, "relaxation_settled": true, "thickest_mixed_layer_angstrom": 0.0, "contact_atoms": 72, "contact_atoms_over_3.6_angstrom_from_the_semiconductors": 48, "structure_from_the_learned_potential": {"lattice_angstrom": [[4.468, 6.376, 0.0], [-8.936, 6.376, 0.0], [2.207, -3.167, 42.787]], "species": ["Ag", "Zn", "Zn", "Zn", "Ag", "Zn", "Zn", "Ag", "Ag", "Ag", "Zn", "Ag", "Ag", "Zn", "Zn", "Zn", "Ag", "Ag", "Ag", "Ag", "Zn", "Zn", "Zn", "Ag", "Cd", "Cd", "Cd", "Te", "Te", "Te", "Te", "Te", "Te", "Zn", "Zn", "Zn", "Cd", "Cd", "Cd", "Te", "Te", "Te", "Zn", "Te", "Zn", "Te", "Zn", "Te", "Te", "Cd", "Te", "Cd", "Te", "Cd", "Zn", "Te", "Zn", "Te", "Zn", "Te", "Te", "Cd", "Te", "Cd", "Te", "Cd", "Zn", "Te", "Zn", "Te", "Zn", "Te", "Te", "Cd", "Te", "Cd", "Te", "Cd", "Zn", "Te", "Zn", "Te", "Zn", "Te", "Te", "Cd", "Te", "Cd", "Te", "Cd", "Zn", "Zn", "Zn", "Te", "Te", "Te", "Te", "Te", "Te", "Cd", "Cd", "Cd", "Ag", "Zn", "Zn", "Zn", "Ag", "Ag", "Ag", "Ag", "Zn", "Zn", "Zn", "Ag", "Zn", "Ag", "Ag", "Ag", "Zn", "Ag", "Zn", "Ag", "Zn", "Zn", "Zn", "Ag", "Zn", "Zn", "Zn", "Zn", "Zn", "Zn", "Ag", "Ag", "Ag", "Ag", "Ag", "Ag", "Zn", "Zn", "Zn", "Zn", "Zn", "Zn", "Ag", "Ag", "Ag", "Ag", "Ag", "Ag"], "cartesian_positions_angstrom": [[-6.489, 9.001, -19.472], [-1.276, 8.489, -19.336], [0.206, 4.16, -19.269], [-2.719, 3.041, -19.316], [-3.637, 9.959, -19.315], [3.129, 5.269, -19.144], [-4.38, 7.305, -18.976], [-0.424, 1.483, -19.141], [-4.875, 4.664, -19.12], [0.85, 6.797, -19.041], [-7.065, 6.303, -18.896], [-1.992, 5.811, -19.03], [-1.232, 3.563, -17.155], [-2.185, 10.584, -17.19], [-5.079, 9.307, -17.172], [1.19, 2.036, -17.127], [1.709, 4.764, -16.987], [-2.688, 7.966, -17.05], [0.135, 8.965, -17.027], [-4.35, 12.273, -16.885], [2.348, 7.436, -16.92], [-3.362, 5.335, -16.872], [-0.585, 6.357, -16.651], [-5.721, 6.758, -16.466], [-6.565, 9.24, -14.745], [-2.415, 2.86, -14.736], [-2.12, 9.318, -14.687], [-0.041, 4.78, -14.457], [-4.517, 5.008, -14.406], [-4.419, 11.148, -14.335], [2.207, 7.807, -12.322], [-6.74, 7.856, -12.294], [-2.193, 7.842, -12.292], [-0.006, 6.325, -12.23], [-4.477, 12.73, -12.209], [-4.466, 6.475, -12.169], [-2.25, 3.173, -10.078], [-2.222, 9.585, -10.054], [-6.701, 9.573, -10.044], [-4.46, 4.926, -10.026], [-0.014, 4.885, -10.018], [-4.471, 11.283, -10.0], [-4.465, 6.386, -7.791], [-2.235, 7.848, -7.831], [-8.942, 6.388, -7.788], [-6.704, 7.838, -7.823], [-0.008, 6.379, -7.8], [2.222, 7.841, -7.833], [-4.468, 4.912, -5.585], [-2.234, 9.564, -5.585], [-4.468, 11.288, -5.585], [2.234, 3.188, -5.585], [0.0, 4.912, -5.585], [-2.234, 3.188, -5.585], [-4.468, 6.376, -3.351], [-2.234, 7.841, -3.351], [-8.936, 6.376, -3.351], [-6.702, 7.841, -3.351], [0.0, 6.376, -3.351], [2.234, 7.841, -3.351], [-4.468, 4.912, -1.117], [-2.234, 9.564, -1.117], [-4.468, 11.288, -1.117], [2.234, 3.188, -1.117], [0.0, 4.912, -1.117], [-2.234, 3.188, -1.117], [-4.468, 6.376, 1.117], [-2.234, 7.841, 1.117], [-8.936, 6.376, 1.117], [-6.702, 7.841, 1.117], [0.0, 6.376, 1.117], [2.234, 7.841, 1.117], [-4.468, 4.912, 3.351], [-2.234, 9.564, 3.351], [-4.468, 11.288, 3.351], [2.234, 3.188, 3.351], [0.0, 4.912, 3.351], [-2.234, 3.188, 3.351], [-4.468, 6.376, 5.585], [-2.234, 7.841, 5.585], [-8.936, 6.376, 5.585], [-6.702, 7.841, 5.585], [0.0, 6.376, 5.585], [2.234, 7.841, 5.585], [-4.465, 4.889, 7.777], [-2.232, 9.56, 7.816], [-4.478, 11.249, 7.789], [2.224, 3.158, 7.842], [0.012, 4.909, 7.802], [-2.216, 3.188, 7.818], [0.01, 6.467, 9.939], [-4.471, 6.34, 9.986], [-4.468, 12.686, 10.005], [2.283, 7.829, 10.061], [-2.266, 7.839, 10.064], [-6.724, 7.791, 10.091], [-4.41, 4.757, 12.107], [-0.044, 4.99, 12.168], [-4.507, 11.139, 12.229], [-2.113, 2.926, 12.457], [-6.886, 9.218, 12.502], [-2.086, 9.226, 12.511], [-1.262, 6.734, 14.237], [3.876, 6.343, 14.417], [1.098, 5.311, 14.632], [-6.596, 7.421, 14.69], [-4.354, 5.885, 14.653], [0.121, 2.576, 14.789], [-2.758, 11.126, 14.747], [1.766, 7.945, 14.811], [-3.278, 8.4, 14.888], [-0.616, 9.288, 14.935], [-2.2, 4.188, 14.96], [-5.705, 9.926, 14.914], [-2.605, 6.299, 16.663], [2.463, 5.801, 16.792], [-8.106, 6.79, 16.805], [-0.42, 4.656, 16.886], [0.072, 7.297, 16.743], [-4.899, 7.856, 16.902], [-5.821, 5.27, 16.907], [-3.655, 3.58, 17.085], [-4.273, 10.529, 17.029], [1.737, 3.032, 17.072], [-1.295, 2.105, 17.099], [-2.032, 9.004, 17.237], [1.005, 5.179, 19.108], [-3.475, 8.385, 19.33], [-2.029, 4.105, 19.163], [3.87, 6.283, 19.046], [-6.49, 7.292, 19.009], [-0.536, 9.512, 19.391], [0.24, 2.557, 19.263], [-4.181, 5.784, 18.957], [1.612, 7.846, 19.17], [-5.728, 9.948, 19.298], [-2.845, 11.054, 19.198], [-1.223, 6.754, 19.032], [1.636, 3.1, 21.505], [-2.774, 6.33, 21.166], [-1.23, 1.996, 21.442], [-4.263, 10.487, 21.536], [-5.71, 5.202, 21.218], [0.2, 7.304, 21.393], [-7.962, 6.762, 21.248], [-3.458, 3.576, 21.527], [2.468, 5.75, 21.286], [-5.083, 7.871, 21.349], [-1.955, 8.982, 21.594], [-0.62, 4.664, 21.384]]}, "structure_relaxed_in_r2scan": {"lattice_angstrom": [[4.468, 6.376, 0.0], [-8.936, 6.376, 0.0], [2.213, -3.179, 42.829]], "species": ["Ag", "Zn", "Zn", "Zn", "Ag", "Zn", "Zn", "Ag", "Ag", "Ag", "Zn", "Ag", "Ag", "Zn", "Zn", "Zn", "Ag", "Ag", "Ag", "Ag", "Zn", "Zn", "Zn", "Ag", "Cd", "Cd", "Cd", "Te", "Te", "Te", "Te", "Te", "Te", "Zn", "Zn", "Zn", "Cd", "Cd", "Cd", "Te", "Te", "Te", "Zn", "Te", "Zn", "Te", "Zn", "Te", "Te", "Cd", "Te", "Cd", "Te", "Cd", "Zn", "Te", "Zn", "Te", "Zn", "Te", "Te", "Cd", "Te", "Cd", "Te", "Cd", "Zn", "Te", "Zn", "Te", "Zn", "Te", "Te", "Cd", "Te", "Cd", "Te", "Cd", "Zn", "Te", "Zn", "Te", "Zn", "Te", "Te", "Cd", "Te", "Cd", "Te", "Cd", "Zn", "Zn", "Zn", "Te", "Te", "Te", "Te", "Te", "Te", "Cd", "Cd", "Cd", "Ag", "Zn", "Zn", "Zn", "Ag", "Ag", "Ag", "Ag", "Zn", "Zn", "Zn", "Ag", "Zn", "Ag", "Ag", "Ag", "Zn", "Ag", "Zn", "Ag", "Zn", "Zn", "Zn", "Ag", "Zn", "Zn", "Zn", "Zn", "Zn", "Zn", "Ag", "Ag", "Ag", "Ag", "Ag", "Ag", "Zn", "Zn", "Zn", "Zn", "Zn", "Zn", "Ag", "Ag", "Ag", "Ag", "Ag", "Ag"], "cartesian_positions_angstrom": [[-6.513, 9.005, -19.485], [-1.255, 8.481, -19.345], [0.143, 4.131, -19.351], [-2.716, 3.043, -19.37], [-3.61, 9.961, -19.333], [3.18, 5.24, -19.122], [-4.39, 7.312, -18.969], [-0.437, 1.453, -19.11], [-4.866, 4.64, -19.167], [0.874, 6.782, -19.047], [-7.06, 6.301, -18.886], [-1.996, 5.849, -18.997], [-1.236, 3.545, -17.187], [-2.141, 10.59, -17.186], [-5.098, 9.324, -17.176], [1.188, 1.995, -17.106], [1.657, 4.718, -17.057], [-2.71, 7.976, -17.028], [0.15, 8.948, -17.046], [-4.332, 12.237, -16.856], [2.369, 7.395, -16.89], [-3.389, 5.32, -16.871], [-0.59, 6.373, -16.626], [-5.7, 6.761, -16.48], [-6.589, 9.266, -14.76], [-2.432, 2.852, -14.757], [-2.1, 9.336, -14.688], [-0.058, 4.788, -14.456], [-4.496, 5.011, -14.383], [-4.412, 11.119, -14.292], [2.209, 7.813, -12.324], [-6.739, 7.859, -12.3], [-2.184, 7.852, -12.29], [-0.003, 6.332, -12.237], [-4.48, 12.733, -12.22], [-4.459, 6.491, -12.169], [-2.254, 3.178, -10.097], [-2.222, 9.592, -10.072], [-6.703, 9.572, -10.066], [-4.459, 4.936, -10.02], [-0.014, 4.889, -10.016], [-4.472, 11.289, -9.993], [-4.464, 6.394, -7.795], [-2.232, 7.86, -7.83], [-8.941, 6.394, -7.792], [-6.702, 7.85, -7.822], [-0.008, 6.384, -7.806], [2.224, 7.852, -7.832], [-4.468, 4.912, -5.585], [-2.234, 9.564, -5.585], [-4.468, 11.288, -5.585], [2.234, 3.188, -5.585], [0.0, 4.912, -5.585], [-2.234, 3.188, -5.585], [-4.468, 6.376, -3.351], [-2.234, 7.841, -3.351], [-8.936, 6.376, -3.351], [-6.702, 7.841, -3.351], [0.0, 6.376, -3.351], [2.234, 7.841, -3.351], [-4.468, 4.912, -1.117], [-2.234, 9.564, -1.117], [-4.468, 11.288, -1.117], [2.234, 3.188, -1.117], [0.0, 4.912, -1.117], [-2.234, 3.188, -1.117], [-4.468, 6.376, 1.117], [-2.234, 7.841, 1.117], [-8.936, 6.376, 1.117], [-6.702, 7.841, 1.117], [0.0, 6.376, 1.117], [2.234, 7.841, 1.117], [-4.468, 4.912, 3.351], [-2.234, 9.564, 3.351], [-4.468, 11.288, 3.351], [2.234, 3.188, 3.351], [0.0, 4.912, 3.351], [-2.234, 3.188, 3.351], [-4.468, 6.376, 5.585], [-2.234, 7.841, 5.585], [-8.936, 6.376, 5.585], [-6.702, 7.841, 5.585], [0.0, 6.376, 5.585], [2.234, 7.841, 5.585], [-4.466, 4.892, 7.77], [-2.233, 9.556, 7.83], [-4.478, 11.252, 7.782], [2.221, 3.159, 7.851], [0.012, 4.914, 7.793], [-2.218, 3.192, 7.827], [0.014, 6.48, 9.934], [-4.475, 6.346, 9.99], [-4.467, 12.696, 10.002], [2.288, 7.838, 10.052], [-2.266, 7.845, 10.065], [-6.723, 7.799, 10.084], [-4.405, 4.732, 12.058], [-0.028, 5.001, 12.144], [-4.524, 11.153, 12.216], [-2.092, 2.945, 12.45], [-6.903, 9.214, 12.515], [-2.114, 9.256, 12.521], [-1.234, 6.745, 14.243], [3.869, 6.36, 14.384], [1.075, 5.303, 14.63], [-6.581, 7.388, 14.648], [-4.341, 5.856, 14.617], [0.131, 2.561, 14.801], [-2.816, 11.087, 14.812], [1.745, 7.961, 14.786], [-3.279, 8.364, 14.864], [-0.637, 9.311, 14.936], [-2.159, 4.202, 14.943], [-5.703, 9.91, 14.938], [-2.6, 6.298, 16.642], [2.463, 5.839, 16.752], [-8.076, 6.778, 16.802], [-0.415, 4.632, 16.919], [0.07, 7.305, 16.733], [-4.914, 7.824, 16.861], [-5.77, 5.24, 16.88], [-3.625, 3.583, 17.089], [-4.336, 10.503, 17.104], [1.738, 3.038, 17.113], [-1.272, 2.096, 17.104], [-2.054, 9.007, 17.243], [1.027, 5.177, 19.081], [-3.494, 8.396, 19.324], [-2.042, 4.119, 19.184], [3.871, 6.247, 19.013], [-6.476, 7.324, 18.996], [-0.522, 9.505, 19.392], [0.223, 2.57, 19.293], [-4.182, 5.8, 18.962], [1.616, 7.85, 19.17], [-5.734, 9.936, 19.394], [-2.803, 11.057, 19.174], [-1.224, 6.735, 19.025], [1.635, 3.06, 21.57], [-2.759, 6.32, 21.194], [-1.206, 1.99, 21.494], [-4.251, 10.519, 21.58], [-5.722, 5.212, 21.251], [0.184, 7.317, 21.398], [-7.964, 6.747, 21.182], [-3.456, 3.555, 21.562], [2.448, 5.761, 21.284], [-5.04, 7.874, 21.406], [-1.96, 8.996, 21.618], [-0.616, 4.667, 21.413]]}}], "run_times": ["structure search with the learned potential PET-MAD, 3 runs (99 to 150 atoms): 604 to 927 s each on 16 vCPUs (AMD EPYC).", "r²SCAN relaxation in our DFT code, 3 runs (99 to 150 atoms): 111 to 188 s each on 16 vCPUs (AMD EPYC).", "r²SCAN single point in our DFT code (99 atoms): 794 s on 16 vCPUs (AMD EPYC).", "r²SCAN single point in our DFT code (100 atoms): 134 s on 16 vCPUs (AMD EPYC).", "r²SCAN single point in our DFT code (150 atoms): 125 s on 60 vCPUs (AMD EPYC)."]}